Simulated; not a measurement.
{"property": "binding energies and charge levels of a defect pair", "host": "wurtzite GaN", "formula": "GaN", "space_group": "P6_3mc", "defect": "C on a site of Ga next to a vacancy of Ga", "symbol": "C_Ga–v_Ga", "method": "The defects' values and the gaps are calculated by DFT, and not measured. The main ones are the hybrid HSE06's, with r²SCAN's beside them where those were obtained. The program is the DFT code (and for some runs version 0.2.0), a plane-wave PAW code, at 420 eV, with one mean-value k-point in each supercell. In every functional the cell is held at r²SCAN's lattice, and the host's sites and the distances between them are r²SCAN's. At each charge r²SCAN relaxed many starts in the small cell (sites, bonds made or broken, spins and random moves), and the best of those in the main cell. HSE06 then relaxed the best few at the charges that might be stable, with further starts where a carrier might settle on one atom. Charged cells have Kumagai and Oba's correction (Phys. Rev. B 89, 195205), by our own code, with the static permittivity. Band edges are the perfect crystal's in the same functional, a hybrid's from a coarse mesh plus r²SCAN's change to a fine one, and they aren't shifted to the measured gap. As a check of the size, r²SCAN's lowest structures were relaxed again in the large cell. There is no spin–orbit coupling, dispersion term or vibrational energy. Each run's spin is collinear and fixed. Open shells with no net spin were tried only on dangling bonds in a covalent crystal, or where some moments had turned over by themselves. Holes on separate anions were mostly tried only with parallel spins, so their net spin is undecided.", "known_error": "Against 60 measured levels of pairs, most of them in Si and none a deep one in an oxide, this method's HSE06 missed by 0.09 eV on average and by at most 0.42, so close levels or spins may be in the wrong order, and 14 of the 60 came out metastable or at or beyond a band's edge. Against 18 measured binding energies HSE06 missed by 0.21 eV on average and by at most 0.74, nearly always binding too strongly. Other functionals' values weren't checked against measurements. Levels in wide-gap oxides and nitrides are probably less sure, since they move with the share of exact exchange. The large cell moved about 95% of r²SCAN's levels and bindings by 0.09 eV or less, though it tends to move a layered host's further. Searching 61 defects again, with three times the random moves, found a lower state in HSE06 for 5 of them, by 0.2 to 0.5 eV, and at 7 of 183 stable charges.", "definitions": "The two parts are nearest neighbours of their kinds of site, and an interstitial lies beside its partner or on an atom beside it. A binding energy is the separate parts' energy less the pair's, so it's positive where they attract. At a fixed charge the parts share it in the cheapest way that their counted states allow, which may leave a hole (h⁺) or an electron (e⁻) to the crystal. At a given Fermi level each has its own stable charge, and electrons come and go at that level. A neutral defect is the lowest of its neutral state and its charged ones with their carriers given to the crystal, at the band's edge or self-trapped. Each charge has the lowest sites, shape and spin that were found for it, so a level may join states on unlike sites. Levels are thermodynamic. Stable charges, structures and unlabelled values are HSE06's. A level at or just beyond an edge is of a localised state, and may lie inside the real gap, above all where HSE06's is too narrow. Another functional's values are for the same charges, from its own valence band, and may lie outside its own gap. They're left out where no such state was obtained in it, or its lowest isn't counted. A state isn't counted if a carrier has over 30% of its weight spread on the far half of the atoms, so shallow, hydrogen-like levels are missing, and such a donor or acceptor shows as charged across the gap. Nor is one in which the host breaks down at an extreme charge, by joining its anions with more holes than the parts bring or by further atoms leaving their sites, though most that have a milder charge's shape do count, as do most pairs with v_O at +2. Such states weren't searched in full. A state's energy is its cell's less the perfect cell's, with its electrons exchanged at the valence band's top and no reservoir for its atoms. Its nearest atoms are in Å from its middle. An atom's moment is the spin in its share of the cell, which can be a neighbour's dangling bond's. A small v is a vacancy.", "notes_with_values_in_HSE06_unless_they_name_another_method": ["Some of these results are doubtful; see the notes after them."], "band_gap_eV": {"HSE06": 3.2, "r2SCAN": 2.35}, "binding_energies": {"at_fixed_charge": [{"reaction": "C_Ga(+1) + v_Ga(+1) → C_Ga–v_Ga(+2)", "binding_eV": {"HSE06": 1.11, "r2SCAN": 1.11, "r2SCAN_in_the_large_cell": 1.11}}, {"reaction": "C_Ga(+1) + v_Ga(0) → C_Ga–v_Ga(+1)", "binding_eV": {"HSE06": 1.33, "r2SCAN": 1.27, "r2SCAN_in_the_large_cell": 1.25}}, {"reaction": "C_Ga(+1) + v_Ga(-1) → C_Ga–v_Ga(0)", "binding_eV": {"HSE06": 1.91, "r2SCAN": 1.86, "r2SCAN_in_the_large_cell": 1.85}}, {"reaction": "C_Ga(+1) + v_Ga(-2) → C_Ga–v_Ga(-1)", "binding_eV": {"HSE06": 2.18, "r2SCAN": 2.16, "r2SCAN_in_the_large_cell": 2.12}}, {"reaction": "C_Ga(+1) + v_Ga(-3) → C_Ga–v_Ga(-2)", "binding_eV": {"HSE06": 2.43, "r2SCAN": 2.41, "r2SCAN_in_the_large_cell": 2.34}}], "by_fermi_level_in_HSE06": [{"fermi_level": "the valence band's top", "reaction": "C_Ga(+2) + v_Ga(+1) + e⁻ → C_Ga–v_Ga(+2)", "doubt": "Undecided, since in HSE06 it would move by -0.6 eV with the rearranged states that aren't counted.", "binding_eV": {"HSE06": 0.95}}, {"fermi_level": "mid-gap", "reaction": "C_Ga(+1) + v_Ga(-1) + e⁻ → C_Ga–v_Ga(-1)", "binding_eV": {"HSE06": 1.95}}, {"fermi_level": "the conduction band's bottom", "reaction": "C_Ga(+1) + v_Ga(-3) → C_Ga–v_Ga(-2)", "binding_eV": {"HSE06": 2.43}}], "between_neutral_defects_in_HSE06": {"binding_eV": {"HSE06": 3.69}, "with_their_carriers_in_the_crystal": ["C_Ga(+1)"]}, "further_apart_in_r2SCAN": {"charge": -2, "about": "Some pairings beyond nearest neighbours, on the nearest pair's kinds of site, each relaxed once at its spin, with no search. A negative energy means that it's bound more strongly.", "pairings": [{"sites_apart_Å": 4.5, "energy_above_the_nearest_pair_eV": {"r2SCAN": 1.27}}, {"sites_apart_Å": 4.5, "energy_above_the_nearest_pair_eV": {"r2SCAN": 1.3}}, {"sites_apart_Å": 4.5, "energy_above_the_nearest_pair_eV": {"r2SCAN": 1.44}}, {"sites_apart_Å": 4.5, "energy_above_the_nearest_pair_eV": {"r2SCAN": 1.5}}]}}, "stable_charges_in_HSE06": [2, 1, 0, -1, -2], "charge_transition_levels": [{"transition": "(+2/+1)", "above_valence_band_eV": {"HSE06": 0.5, "r2SCAN": -0.12, "r2SCAN_in_the_large_cell": -0.1}, "below_conduction_band_in_HSE06_eV": 2.7}, {"transition": "(+1/0)", "above_valence_band_eV": {"HSE06": 0.84, "r2SCAN": 0.39, "r2SCAN_in_the_large_cell": 0.41}, "below_conduction_band_in_HSE06_eV": 2.36}, {"transition": "(0/-1)", "above_valence_band_eV": {"HSE06": 1.56, "r2SCAN": 1.06, "r2SCAN_in_the_large_cell": 1.08}, "below_conduction_band_in_HSE06_eV": 1.64}, {"transition": "(-1/-2)", "above_valence_band_eV": {"HSE06": 1.97, "r2SCAN": 1.5, "r2SCAN_in_the_large_cell": 1.53}, "below_conduction_band_in_HSE06_eV": 1.22}], "parts_alone": {"C_Ga": {"stable_charges_in_HSE06": [2, 1], "charge_transition_levels": [{"transition": "(+2/+1)", "above_valence_band_eV": {"HSE06": 0.16, "r2SCAN": -0.27, "r2SCAN_in_the_large_cell": -0.27}, "below_conduction_band_in_HSE06_eV": 3.04}]}, "v_Ga": {"stable_charges_in_HSE06": [1, 0, -1, -2, -3], "charge_transition_levels": [{"transition": "(+1/0)", "above_valence_band_eV": {"HSE06": 0.72, "r2SCAN": 0.04, "r2SCAN_in_the_large_cell": 0.04}, "below_conduction_band_in_HSE06_eV": 2.48}, {"transition": "(0/-1)", "above_valence_band_eV": {"HSE06": 1.42, "r2SCAN": 0.98, "r2SCAN_in_the_large_cell": 1.0}, "below_conduction_band_in_HSE06_eV": 1.78}, {"transition": "(-1/-2)", "above_valence_band_eV": {"HSE06": 1.83, "r2SCAN": 1.36, "r2SCAN_in_the_large_cell": 1.35}, "below_conduction_band_in_HSE06_eV": 1.37}, {"transition": "(-2/-3)", "above_valence_band_eV": {"HSE06": 2.22, "r2SCAN": 1.74, "r2SCAN_in_the_large_cell": 1.74}, "below_conduction_band_in_HSE06_eV": 0.98}]}}, "states": [{"method": "HSE06", "charge": 4, "stable_for_fermi_levels_eV": null, "net_spin_μB": 0, "structure": "One N lies 0.83 Å from a 4-fold site of Ga, with 1 N at 1.36 Å and 1 C at 1.39 Å. One C lies 0.58 Å from a 4-fold site of Ga, with 3 N at 1.36 to 1.39 Å. A 4-fold site of Ga is empty, 3.50 Å from the N and 3.28 Å from the C. A 4-fold site of N is empty, 1.85 Å from the N and 2.37 Å from the C. The two empty sites are 1.95 Å apart. Those two atoms are 1.39 Å apart. Its largest moments, in μB, are 0.87 on N, 0.87 on N, -0.85 on N, -0.61 on N and -0.18 on N. With opposed moments it may be a broken-symmetry stand-in, in which case the true spin state and the gaps to other spins may differ.", "energy_eV": {"HSE06": 7325.402}, "of_which_Kumagai_Oba_correction_eV": 1.606}, {"method": "HSE06", "charge": 3, "stable_for_fermi_levels_eV": null, "net_spin_μB": 1, "structure": "One N lies 0.84 Å from a 4-fold site of Ga, with 1 N at 1.37 Å and 1 C at 1.39 Å. One C lies 0.58 Å from a 4-fold site of Ga, with 3 N at 1.36 to 1.39 Å. A 4-fold site of Ga is empty, 3.48 Å from the N and 3.30 Å from the C. A 4-fold site of N is empty, 1.82 Å from the N and 2.37 Å from the C. The two empty sites are 1.95 Å apart. Those two atoms are 1.39 Å apart. Its largest moments, in μB, are 0.85 on N, 0.84 on N, -0.62 on N and -0.17 on N. With opposed moments it may be a broken-symmetry stand-in, in which case the true spin state and the gaps to other spins may differ.", "energy_eV": {"HSE06": 7325.104}, "of_which_Kumagai_Oba_correction_eV": 0.702}, {"method": "HSE06", "charge": 2, "stable_for_fermi_levels_eV": [0.0, 0.5], "net_spin_μB": 2, "structure": "One C lies 0.67 Å from a 4-fold site of Ga, with 3 N at 1.32 to 1.45 Å. A 4-fold site of Ga is empty, 3.49 Å from the C. Its largest moments, in μB, are -0.86 on N, 0.86 on N, 0.86 on N and 0.86 on N. With opposed moments it may be a broken-symmetry stand-in, in which case the true spin state and the gaps to other spins may differ.", "energy_eV": {"HSE06": 7324.822}, "of_which_Kumagai_Oba_correction_eV": 0.16, "nearest_atoms": ["C 0.00 -1.25 -1.22", "N 0.00 -1.02 0.08", "N 1.25 -1.49 -1.90", "N -1.25 -1.48 -1.90", "N 1.80 2.30 0.52", "N -1.81 2.30 0.52", "N 0.00 1.26 3.43", "Ga -1.57 -3.44 -1.34", "Ga 1.57 -3.44 -1.34", "N 0.00 1.53 -2.10"], "next_state_found": {"method": "HSE06", "higher_by_eV": {"HSE06": 0.0}, "net_spin_μB": 0, "structure": "One C lies 0.67 Å from a 4-fold site of Ga, with 3 N at 1.32 to 1.44 Å. A 4-fold site of Ga is empty, 3.49 Å from the C. Its largest moments, in μB, are 0.87 on N, 0.86 on N, -0.85 on N and -0.85 on N. With opposed moments it may be a broken-symmetry stand-in, in which case the true spin state and the gaps to other spins may differ."}}, {"method": "HSE06", "charge": 1, "stable_for_fermi_levels_eV": [0.5, 0.84], "net_spin_μB": 1, "structure": "One C lies 0.68 Å from a 4-fold site of Ga, with 3 N at 1.31 to 1.45 Å. A 4-fold site of Ga is empty, 3.50 Å from the C. Its largest moments, in μB, are -0.85 on N, 0.82 on N, 0.82 on N and 0.14 on N. With opposed moments it may be a broken-symmetry stand-in, in which case the true spin state and the gaps to other spins may differ.", "energy_eV": {"HSE06": 7325.323}, "of_which_Kumagai_Oba_correction_eV": -0.083, "nearest_atoms": ["C 0.00 -1.25 -1.22", "N 0.00 -1.04 0.07", "N -1.25 -1.49 -1.91", "N 1.26 -1.49 -1.91", "N -1.65 2.22 0.60", "N 0.00 1.27 3.42", "N 1.80 2.30 0.51", "Ga -1.57 -3.43 -1.34", "Ga 1.57 -3.44 -1.34", "N -0.01 1.53 -2.11"], "next_state_found": {"method": "HSE06", "higher_by_eV": {"HSE06": 0.02}, "net_spin_μB": 3, "structure": "One C lies 0.68 Å from a 4-fold site of Ga, with 3 N at 1.31 to 1.45 Å. A 4-fold site of Ga is empty, 3.50 Å from the C. Its largest moments, in μB, are 0.87 on N, 0.82 on N, 0.82 on N and 0.14 on N."}}, {"method": "HSE06", "charge": 0, "stable_for_fermi_levels_eV": [0.84, 1.56], "net_spin_μB": 2, "structure": "One C lies 0.66 Å from a 4-fold site of Ga, with 3 N at 1.31 to 1.45 Å. A 4-fold site of Ga is empty, 3.49 Å from the C. Its largest moments, in μB, are 0.85 on N and 0.85 on N.", "energy_eV": {"HSE06": 7326.158}, "of_which_Kumagai_Oba_correction_eV": 0, "nearest_atoms": ["C 0.00 -1.24 -1.22", "N 0.00 -1.07 0.08", "N 1.26 -1.51 -1.90", "N -1.26 -1.51 -1.90", "N -0.01 1.26 3.22", "N -1.80 2.30 0.50", "N 1.81 2.30 0.49", "Ga -1.57 -3.44 -1.34", "Ga 1.57 -3.44 -1.34", "N 0.00 1.34 -2.06"], "next_state_found": {"method": "HSE06", "higher_by_eV": {"HSE06": 0.17}, "net_spin_μB": 2, "structure": "One C lies 0.66 Å from a 4-fold site of Ga, with 3 N at 1.31 to 1.45 Å. A 4-fold site of Ga is empty, 3.49 Å from the C. Its largest moments, in μB, are 0.81 on N, 0.74 on N and 0.23 on N."}}, {"method": "HSE06", "charge": -1, "stable_for_fermi_levels_eV": [1.56, 1.97], "net_spin_μB": 1, "structure": "One C lies 0.66 Å from a 4-fold site of Ga, with 3 N at 1.31 to 1.46 Å. A 4-fold site of Ga is empty, 3.49 Å from the C. Its largest moments, in μB, are 0.85 on N.", "energy_eV": {"HSE06": 7327.713}, "of_which_Kumagai_Oba_correction_eV": 0.391, "nearest_atoms": ["C 0.00 -1.24 -1.22", "N 0.00 -1.07 0.07", "N 1.26 -1.51 -1.90", "N -1.26 -1.51 -1.90", "N -0.03 1.24 3.28", "N 1.70 2.24 0.53", "N -1.81 2.30 0.50", "Ga -1.57 -3.44 -1.34", "Ga 1.57 -3.44 -1.34"], "next_state_found": {"method": "HSE06", "higher_by_eV": {"HSE06": 0.21}, "net_spin_μB": 1, "structure": "One C lies 0.69 Å from a 4-fold site of Ga, with 3 N at 1.31 to 1.45 Å. A 4-fold site of Ga is empty, 3.51 Å from the C. Its largest moments, in μB, are 0.86 on N."}}, {"method": "HSE06", "charge": -2, "stable_for_fermi_levels_eV": [1.97, 3.2], "net_spin_μB": 0, "structure": "One C lies 0.67 Å from a 4-fold site of Ga, with 3 N at 1.31 to 1.46 Å. A 4-fold site of Ga is empty, 3.49 Å from the C.", "energy_eV": {"HSE06": 7329.687}, "of_which_Kumagai_Oba_correction_eV": 1.099, "nearest_atoms": ["C -1.08 0.62 -1.22", "N -0.94 0.54 0.07", "N -0.68 1.85 -1.91", "N -1.94 -0.34 -1.90", "N 1.06 -0.63 3.35", "N 2.82 0.38 0.52", "N 1.08 -2.63 0.53", "Ga -3.76 0.36 -1.34", "Ga -2.19 3.08 -1.34"], "next_state_found": {"method": "HSE06", "higher_by_eV": {"HSE06": 0.13}, "net_spin_μB": 0, "structure": "One C lies 0.50 Å from a 4-fold site of Ga, with 3 N at 1.31 to 1.47 Å. A 4-fold site of Ga is empty, 2.76 Å from the C."}}], "search": {"charges_tried": [-4, -3, -2, -1, 0, 1, 2, 3, 4], "r2SCAN_relaxations_in_the_small_cell": 618, "r2SCAN_relaxations_in_the_main_cell": 68, "HSE06_relaxations": 46}, "host_crystal": {"lattice": "relaxed in r²SCAN", "primitive_cell_Å": ["3.1830 0.0000 0.0000", "-1.5915 2.7566 0.0000", "0.0000 0.0000 5.1833"], "atoms_Å": ["Ga 0.0000 1.8377 0.0001", "Ga 1.5915 0.9189 2.5917", "N 0.0000 1.8377 1.9530", "N 1.5915 0.9189 4.5447"], "static_permittivity_in_r2SCAN_xx_yy_zz": [9.6, 9.6, 10.6], "supercells": {"small": {"atoms": 72, "nearest_image_Å": 9.9}, "main": {"atoms": 156, "nearest_image_Å": 12.6, "matrix": [[3, -1, 1], [-2, -3, 2], [1, -2, -2]], "k_point": [0.23, 0.27, 0.25]}, "large": {"atoms": 312, "nearest_image_Å": 16.4}}}, "notes_on_the_results": {"notes_with_values_in_HSE06_unless_they_name_another_method": ["C_Ga–v_Ga(+2) has another spin within 0.1 eV, so its spin is undecided.", "C_Ga–v_Ga(+1) has another spin within 0.1 eV, so its spin is undecided.", "v_Ga(+1) has another spin within 0.1 eV, so its spin is undecided.", "v_Ga(0) has another spin within 0.1 eV, so its spin is undecided.", "v_Ga(+2) has a state in which atoms of the host have joined or left their sites to take the further holes, which isn't counted. It would lie under the less positive charges for a Fermi level below 0.34 eV.", "v_Ga(+3) has a state in which atoms of the host have joined or left their sites to take the further holes, which isn't counted. It would lie under the less positive charges for a Fermi level below 0.28 eV."]}, "run_times": ["search of many r²SCAN relaxations, four at a time, in the small cell, 14 runs (71 to 72 atoms): 784 to 3,294 s each on 16 vCPUs (AMD EPYC).", "r²SCAN relaxation, in the main cell, 73 runs: 49 to 1,534 s each on 8 vCPUs (AMD EPYC).", "HSE06 band edges, in the primitive cell (4 atoms): 11 s on 32 vCPUs (AMD EPYC).", "r²SCAN band edges, in the primitive cell, 2 runs (4 atoms): 6 to 9 s each on 32 vCPUs (AMD EPYC).", "HSE06 relaxation, in the main cell, 47 runs: 6 to 320 s each on one H100.", "r²SCAN relaxation, in the large cell: 58 s on 32 vCPUs (AMD EPYC).", "r²SCAN relaxation, in the large cell, 5 runs: 7 to 11 s each on one H100."]}